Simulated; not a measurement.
{"formula": "Li6CuB4O10", "space_group": "P-1", "property": "lattice thermal conductivity", "of": {"temperature_K": 600}, "method": {"name": "the phonons' Boltzmann equation with three-phonon, four-phonon and isotope scattering but none by spins, and wave-like tunnelling between branches, on forces from r²SCAN", "program": "The DFT code, phono3py 4.13 and FourPhonon 1.3, with our own scripts for the force constants", "known_error": "In our test of r²SCAN near 300 K on 7 crystals with such strongly damped phonons, it was typically a factor of 1.4 from the measured value, and mostly too low. None of those was a metal or a magnet, or held hydrogen."}, "notes": ["The crystal is taken as perfectly ordered, and any mixing of its elements on one kind of site, as in a solid solution, would usually lower the conductivity, and greatly if their masses differ widely.", "The conductivity is a mean over directions, for the perfect lattice as it is at 0 K, whether or not that survives to this temperature.", "The force constants were fitted to the forces in 142 randomly displaced supercells, with Born charges found by perturbation theory with PBEsol+U, on the crystal as relaxed in that, with a U of 7 eV on Cu.", "The forces are those of the ferromagnetic state that was calculated, at 0 K. Heat that the spins carry is left out, and so is their scattering of phonons. That scattering would lower the lattice's part, above all where the spins are disordered. In our test at 300 K, MnF₂, MnO and MnTe, and NiO and Fe₂O₃ with a U, came out at 0.7 to 1.4 times their measured conductivities, but Cr₂O₃ at 3.4 times.", "The strongest bonds set the cubic forces' share, which says little of a loosely held atom.", "The carriers' medians are weighted by the heat that each mode carries, and that of the free path needn't be the product of the other two. These medians follow whichever modes still carry the heat, so more scattering can raise them.", "Branches are counted from the lowest at each wavevector.", "The phonons' mesh has 325 wavevectors, and a listed mode's share of the heat is that of all its equivalent wavevectors together. The modes nearest Γ also stand for the longer waves that the mesh misses, so their shares, and those of the lowest frequencies, depend on the mesh. The four-phonon rates are sampled at random, so the lifetime and share of a mode that is scattered mostly that way can be far off.", "Tunnelling between branches is in the conductivity, and is left out of the shares of the heat and of the medians.", "An element's sites are numbered in the order in which the structure lists them.", "The heat capacity and the diffusivity too are the vibrations' alone.", "Wavevectors q are in the reciprocal axes of the conventional cell.", "The remaining notes are on the crystal's structure and ground state.", "r²SCAN can choose the wrong magnetic order, or give one to a crystal that really has none."], "caution": "Some of these results are doubtful; see the notes after them.", "values": {"conductivity_W_per_m_K": 2.2, "conductivity_by_axis_W_per_m_K": {"a": 2.0, "b": 2.2, "c": 2.3}, "principal_conductivities_W_per_m_K": [1.5, 2.5, 2.7], "isotopically_pure_conductivity_W_per_m_K": 2.2, "conductivity_in_100_nm_grains_W_per_m_K": 2.1, "conductivity_by_axis_within_one_100_nm_grain_W_per_m_K": {"a": 1.8, "b": 2.0, "c": 2.2}, "frequency_below_which_heat_is_carried_in_100_nm_grains_cm-1": {"50%": 82, "90%": 375}, "percent_of_heat_by_the_lowest_three_branches_in_100_nm_grains": 61, "lattice_thermal_diffusivity_mm2_per_s": 0.6, "isochoric_heat_capacity_MJ_per_m3_K": 3.7, "heat_carriers": {"median_free_path_nm": 5.6, "median_speed_km_per_s": 3.2, "median_lifetime_ps": 1.4, "percent_of_heat_capacity_that_carries_half_the_heat": 0.74}, "frequency_below_which_heat_is_carried_cm-1": {"50%": 73, "90%": 340}, "percent_of_heat_by_frequency_cm-1": {"0 to 100": 62, "100 to 200": 18, "200 to 300": 10, "300 to 400": 3, "400 to 500": 2, "500 to 600": 2, "over 600": 4}, "percent_of_heat_by_branch": {"1": 24, "2": 25, "3": 16, "4": 4, "5": 3, "6": 2, "7 to 63": 27}, "modes_that_carry_the_most_heat": [{"branch": 2, "at": "q = (1/13, 0, 0)", "equivalent_wavevectors": 2, "frequency_cm-1": 28, "speed_km_per_s": 4.5, "lifetime_ps": 12, "percent_of_heat": 4.0}, {"branch": 1, "at": "q = (1/13, 0, 0)", "equivalent_wavevectors": 2, "frequency_cm-1": 20, "speed_km_per_s": 3.8, "lifetime_ps": 17, "percent_of_heat": 3.9}, {"branch": 2, "at": "q = (1/13, 0, 1/5)", "equivalent_wavevectors": 2, "frequency_cm-1": 45, "speed_km_per_s": 5.3, "lifetime_ps": 8.8, "percent_of_heat": 3.5}, {"branch": 3, "at": "q = (1/13, 0, 0)", "equivalent_wavevectors": 2, "frequency_cm-1": 42, "speed_km_per_s": 5.4, "lifetime_ps": 6.8, "percent_of_heat": 3.2}, {"branch": 2, "at": "q = (0, 1/5, 1/5)", "equivalent_wavevectors": 2, "frequency_cm-1": 66, "speed_km_per_s": 5.4, "lifetime_ps": 4.1, "percent_of_heat": 2.3}, {"branch": 3, "at": "q = (0, 0, 1/5)", "equivalent_wavevectors": 2, "frequency_cm-1": 70, "speed_km_per_s": 9.0, "lifetime_ps": 1.7, "percent_of_heat": 2.0}, {"branch": 1, "at": "q = (0, 1/5, 0)", "equivalent_wavevectors": 2, "frequency_cm-1": 26, "speed_km_per_s": 2.6, "lifetime_ps": 12, "percent_of_heat": 1.8}, {"branch": 2, "at": "q = (0, 0, 1/5)", "equivalent_wavevectors": 2, "frequency_cm-1": 34, "speed_km_per_s": 5.2, "lifetime_ps": 4.1, "percent_of_heat": 1.6}], "heat_capacity_weighted_anharmonic_linewidth_percent_of_frequency": 7.8, "that_linewidth_without_four_phonon_scattering_percent": 4.5, "cubic_forces_at_classical_thermal_displacements_percent_of_harmonic": 21, "four_phonon_percent_of_heat_carrying_phonons_scattering": 35, "tunnelling_percent_of_conductivity": 40}, "structure": {"cell": {"a": 3.285, "b": 6.686, "c": 9.246, "alpha": 78.58, "beta": 90.11, "gamma": 86.31}, "sites": [["Li", "2i", 0.0285, 0.4798, 0.3555], ["Li", "2i", 0.4316, 0.7903, 0.531], ["Li", "2i", 0.4805, 0.6531, 0.1245], ["Cu", "1a", 0, 0, 0], ["B", "2i", 0.1275, 0.1483, 0.6852], ["B", "2i", 0.3769, 0.7771, 0.7886], ["O", "2i", 0.031, 0.2014, 0.816], ["O", "2i", 0.0561, 0.2806, 0.5546], ["O", "2i", 0.328, 0.959, 0.6761], ["O", "2i", 0.3225, 0.7851, 0.9311], ["O", "2i", 0.4707, 0.6066, 0.7326]], "relaxed_in": "r²SCAN", "starting_structure": "a calculated one from the Materials Project"}, "ground_state": {"method": "r²SCAN", "program": "dft", "energy_above_hull_meV_per_atom": 11, "magnetic_order": "ferromagnetic", "kind_of_order_is_decided_in_this_method": false}, "notes_on_the_results": {"notes": ["The direction of the lowest principal value lies 41° from a.", "The conductivity would be 47% higher without four-phonon scattering, and unchanged in the relaxation-time approximation.", "Our own correction for the longest sound waves, which phono3py's mesh samples poorly, gives 9% of the conductivity.", "The grains' walls are taken to scatter every phonon. The conductivity in grains includes 0.88 W/(m K) of tunnelling, which was calculated again with the walls' scattering added to the modes' widths. The values by axis within one grain include tunnelling.", "Tunnelling isn't calculated again for the mean values without four-phonon scattering and with one isotope of each element, but is held at 0.88 W/(m K).", "By the fitted force constants, the lowest optical mode at Γ is 90 cm⁻¹, moving the atoms mostly along a, with 60% of its kinetic energy on O (26% on O4 and 15% on O2) and 28% on Cu; and the lowest mode of the waves that double the cell, at q = (0, 0, 1/2), is 43 cm⁻¹, moving the atoms mostly along a, with 67% of its kinetic energy on O (23% on O3 and 21% on O2), 19% on Li and 14% on B (10% on B1). A mode can be low because its atoms are heavy, so these shares needn't show which atom is held most loosely.", "At 600 K its phonons are strongly damped. Heat then also shifts their frequencies, which is left out, and can change the value by a third or more.", "A separate calculation of its harmonic spectrum, by frozen waves, found no imaginary mode at its own wavevectors.", "The remaining notes are on the crystal's structure and ground state.", "The magnetic order is undecided, since the lowest states are too close to rank with confidence.", "Without a U, the gap in r²SCAN of a compound with moments on an open d shell can be several times too narrow."]}, "run_times": {"this_property": ["Drawing of randomly displaced supercells: 4 s on 4 vCPUs (AMD EPYC).", "r²SCAN single point, 146 runs (spin-polarised): from 10 s (63 atoms, 10 k-points) to 53 s (105 atoms, 18 k-points) on 16 vCPUs (AMD EPYC), summing to 51 min.", "PBEsol+U single point, 4 runs (21 atoms, spin-polarised): from 11 s (30 k-points, light settings) to 19 s (48 k-points) on 4 vCPUs (AMD EPYC), summing to 58 s.", "PBEsol+U single point (21 atoms, 200 k-points, spin-polarised): 19 s on 16 vCPUs (AMD EPYC).", "PBEsol+U search for the lowest filling of the orbitals, 2 runs (21 atoms, 20 k-points, spin-polarised, light settings): 11 to 14 s each on 4 vCPUs (AMD EPYC).", "PBEsol+U relaxation (21 atoms, 48 k-points, spin-polarised, 6 steps): 16 s on 16 vCPUs (AMD EPYC).", "PBEsol+U single point with band energies, 2 runs (21 atoms, 200 k-points, spin-polarised): 18 s (bands at 180 k-points) and 19 s (bands at 77 k-points) on 16 vCPUs (AMD EPYC).", "PBEsol+U DFPT permittivity and Born charges with their ground state (21 atoms, 96 k-points, further k-points of its own for the field's response, spin-polarised): 38 s on 16 vCPUs (AMD EPYC).", "phono3py and FourPhonon, phonon Boltzmann transport with three-phonon scattering and randomly sampled four-phonon processes, after a fit of force constants to given forces (21 atoms, 325 three-phonon q-points): 12 min on 16 vCPUs (AMD EPYC).", "Together these used 17 vCPU-hours."]}}